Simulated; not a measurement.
{"formula": "CrSnSe3", "space_group": "R-3", "property": "band gap and magnetic moments under pressure", "method": {"name": "r²SCAN+rVV10, from cells of slightly less and more volume with the shape and atoms relaxed, at 0 K", "program": "dft", "known_error": "In our tests of r²SCAN on nine mostly stiff crystals without moments, the gap's dE/d ln V was on average 1.0 eV from the measured one and its dE/dP 7 meV per GPa, though a soft crystal's error per GPa can be many times that, and those tests say nothing of a magnet's slopes."}, "notes": ["Its molecules, chains or layers are only weakly bound to one another, so the modulus, and any slope per GPa, is rough.", "The slopes leave out spin–orbit coupling, which can change them.", "The remaining notes are on the crystal's structure and ground state.", "Without a U, the gap in r²SCAN+rVV10 of a compound with moments on an open d shell can be several times too narrow.", "r²SCAN+rVV10 can choose the wrong magnetic order, or give one to a crystal that really has none."], "caution": "Some of these results are doubtful; see the notes after them.", "values": {"gap_slope_with_pressure_meV_per_GPa": -62.1, "gap_slope_with_log_volume_eV": 1.99, "least_direct_gap_slope_with_log_volume_eV": -0.14, "log_moment_slope_with_log_volume": 0.21, "hydrostatic_bulk_modulus_GPa": 32.1}, "structure": {"cell": {"a": 6.547, "c": 19.295}, "sites": [["Cr", "6c", 0, 0, 0.1656], ["Sn", "6c", 0, 0, 0.4301], ["Se", "18f", 0.0039, 0.3922, 0.4165]], "relaxed_in": "r²SCAN+rVV10", "starting_structure": "a guess, made by putting other elements into a structure that a learned potential had relaxed, and scaling its cell"}, "ground_state": {"method": "r²SCAN+rVV10", "program": "dft", "energy_above_hull_meV_per_atom": 108, "band_gap_eV": 0.49, "band_gap_with_spin_orbit_eV": 0.49, "magnetic_order": "ferromagnetic"}, "notes_on_the_results": {"notes": ["With 2% less and more volume (steps of 0.02 in ln V), and the shape and atoms relaxed, in the same magnetic order, the pressure changes by +0.71 and −0.57 GPa, which is a bulk modulus of 32.1 GPa. Each 1% of volume changes a by 0.12% and c by 0.77%.", "The r²SCAN+rVV10 gap changes by −43 meV when squeezed and by +37 meV when stretched, so dE/d ln V is 1.99 eV and dE/dP is −62.1 meV per GPa.", "The least direct gap changes by +3 meV when squeezed and by −3 meV when stretched, so its dE/d ln V is −0.14 eV and its dE/dP is 4.3 meV per GPa.", "The integral of the spin density's size, which is 0.76 μB per atom, changes by −0.45% when squeezed and by +0.41% when stretched, so d ln m/d ln V is 0.21. The net moment doesn't change.", "A slope of under 1 eV in the volume is within the method's error, so even its sign is unsure.", "The remaining notes are on the crystal's structure and ground state.", "The gap depends on the magnetic order: on the k-points of the final runs in r²SCAN+rVV10, an order with opposed spins at +6.7 meV per Cr has a gap about 0.3 eV wider than the given order's."]}, "run_times": {"this_property": ["r²SCAN+rVV10 relaxation in a fixed cell, 5 runs (10 atoms, 196 k-points, spin-polarised): from 10 s (3 steps) to 25 s (1 step) on 16 vCPUs, summing to 88 s.", "r²SCAN+rVV10 single point with band energies, 3 runs (10 atoms, 196 k-points, bands at 43 k-points, spin-polarised): 12 to 14 s each on 16 vCPUs (AMD EPYC), summing to 39 s.", "Together these used 34 vCPU-minutes."]}}